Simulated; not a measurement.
{"formula": "Mn3O4", "space_group": "I4_1/amd", "property": "electric field gradients and quadrupole couplings", "method": {"name": "r²SCAN+U (U = 1.7 eV on Mn)", "program": "dft", "known_error": "In our tests on 74 crystals, none a known magnet or with a U, 83 quadrupole couplings lay typically 10% from the measured ones, but small ones can be far off, and in four salts with nearly degenerate d orbitals Fe's Mössbauer splittings were mostly 1.6 to 3 times too large."}, "notes": ["The gradients are for atoms at rest. Vzz is the tensor's principal value of largest size. A coupling is the size of eQVzz/h, for the isotope's tabulated quadrupole moment Q (Stone, IAEA, INDC(NDS)-0833, 2021). A site's number counts its element's sites in the structure's order.", "The remaining notes are on the crystal's structure and ground state.", "In our tests on oxides, the gap in r²SCAN with a U missed measured ones by 0.5 eV on average, and was about as often too wide as too narrow.", "r²SCAN+U can choose the wrong magnetic order, or give one to a crystal that really has none."], "caution": "Some of these results are doubtful; see the notes after them.", "structure": {"origin_choice": 2, "cell": {"a": 5.78, "c": 9.48}, "sites": [["Mn", "4a", 0, 0.75, 0.125], ["Mn", "8d", 0, 0, 0.5], ["O", "16h", 0, 0.0277, 0.258]], "relaxed_in": "r²SCAN+U (U = 1.7 eV on Mn)", "starting_structure": "a measured one from the Crystallography Open Database"}, "values": {"sites": {"Mn1": {"Vzz_1e21_V_per_m2": -1.77, "asymmetry": 0.17, "Vzz_axis": "at 48° to its shortest bond (to O)", "isotope": "55Mn", "quadrupole_coupling_size_MHz": 14.1, "highest_NQR_line_MHz": 4.2}, "Mn2": {"Vzz_1e21_V_per_m2": -1.99, "asymmetry": 0.97, "Vzz_axis": "at 46° to its shortest bond (to O)", "isotope": "55Mn", "quadrupole_coupling_size_MHz": 15.9, "highest_NQR_line_MHz": 4.22}, "O": {"Vzz_1e21_V_per_m2": -2.9, "asymmetry": 0.34, "isotope": "17O", "quadrupole_coupling_size_MHz": 1.8, "highest_NQR_line_MHz": 0.527}}}, "ground_state": {"method": "r²SCAN+U", "program": "dft", "energy_above_hull_meV_per_atom": 0, "magnetic_order": "antiferromagnetic"}, "notes_on_the_results": {"notes": ["By Löwdin's projections, Mn1's d orbitals hold 5.22 electrons, and dxy + dx²−y² − (dxz + dyz)/2 − dz² is 0.00, with z along the axis of Vzz; Mn2's d orbitals hold 5.05 electrons, and dxy + dx²−y² − (dxz + dyz)/2 − dz² is +0.15, with z along the axis of Vzz. These counts move charge from anions to cations, so they compare only between sites with like neighbours, and to about 0.03 electron. A positive imbalance makes Vzz more positive, but uneven p orbitals, which aren't counted, often outweigh it.", "The gradients are those of the magnetic state, whose order, uneven filling of the orbitals or slight distortion can give a site a gradient or an asymmetry that the structure's symmetry forbids. Where it makes a site's atoms differ, the largest is given. Vzz runs from −2.90 to −2.77 at O. An NQR line leaves out the hyperfine field of that order, which would split it.", "Where the asymmetry is near 1, Vzz's sign and axis say little.", "The remaining notes are on the crystal's structure and ground state.", "In its magnetic order, a distortion strains the crystal by up to 0.4% and shifts atoms by up to 0.02 Å, which is averaged out in the structure that is given.", "The electrons with a U may settle in several states, and this is the lowest that a search found in this cell."]}, "run_times": {"this_property": ["r²SCAN+U single point with electric field gradients (14 atoms, 245 k-points, spin-polarised): 32 s on 16 vCPUs (AMD EPYC).", "r²SCAN+U single point (14 atoms, 245 k-points, spin-polarised): 28 s on 16 vCPUs (AMD EPYC).", "Together these used 16 vCPU-minutes."]}}